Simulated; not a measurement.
{"formula": "GdNbO4", "space_group": "C2/c", "property": "core-level binding energy in X-ray photoemission", "of": {"line": "Gd 3d5/2"}, "method": {"name": "HSE06 without the valence electrons' spin–orbit coupling, with a core electron taken out of one atom in a supercell of 72 atoms, and the valence electrons relaxed (ΔSCF), but with at most seven electrons in that atom's 4f shell", "program": "The DFT code for the core holes, with the earlier builds' PAW data, and the DFT code for the rest", "known_error": "In our tests without moments, this calculation in HSE06 put 15 measured lines of elements past Ti too low by 0.4 to 2.8 eV. From a many-body calculation of the free atom, the DFT code estimates that HSE06 puts this level 5.1 eV (0.43%) too low, which isn't added."}, "notes": ["The spins were started in the crystal's antiferromagnetic order. The calculated moment on Gd, if it is real, would split the line into a multiplet. The hole's spin is lined up with it in the cheaper way, and only that one energy is given. Whether the hole leaves its atom in the same spin state isn't checked.", "The hole leaves the supercell charged. The DFT code adds 0.42 eV for its periodic images, with the electrons' permittivity of 4.8 to 5.4 that it gives in PBEsol.", "Counted from the valence band's top, an energy tells as much of that top as of the atom's charge, and a spectrum that is counted from the Fermi level would lie higher.", "A real line of Gd is often split, since a hole can change the filling of the f shell or couple to it, and this gives only one energy for it.", "The energies are the calculation's own, with no measured line to set their scale. In the supercell, the DFT code's search for a lower state of the electrons was off. Satellites, vibrations and surfaces are left out.", "The remaining notes are on the crystal's structure and ground state.", "In a wide-gap oxide of Ti, V, Nb, Ta, Mo or W, the gap in r²SCAN is typically 0 to 15% below the measured edge of absorption, by our tests.", "r²SCAN can choose the wrong magnetic order, or give one to a crystal that really has none."], "structure": {"cell": {"a": 7.151, "b": 11.119, "c": 5.127, "beta": 131.61}, "sites": [["Gd", "4e", 0, 0.1286, 0.25], ["Nb", "4e", 0, 0.6071, 0.25], ["O", "8f", 0.1571, 0.2909, 0.6612], ["O", "8f", 0.2444, 0.4674, 0.1969]], "relaxed_in": "r²SCAN", "starting_structure": "a calculated one from the Materials Project"}, "values": {"binding_energy_from_the_valence_band_top_eV": 1179.51, "counted_from": "the valence band's top"}, "ground_state": {"method": "r²SCAN", "program": "dft", "energy_above_hull_meV_per_atom": 0, "magnetic_order": "antiferromagnetic"}, "notes_on_the_results": {"notes": ["The 4f shell of the atom with the hole is limited to the seven electrons of Gd³⁺, as in the final state of the main line. The hole would otherwise draw in more. The limit also keeps the empty 4f orbitals out of ordinary bonding, which may make the energy a little too high.", "The same calculation in plain r²SCAN gives 1184.07 eV. Part of that difference is the core's own, and alike in all of the element's crystals."]}, "run_times": {"this_property": ["HSE06 single point (12 atoms, 36 k-points, spin-polarised): 34 s on 16 vCPUs (AMD EPYC).", "PBEsol DFPT permittivity and Born charges with their ground state (12 atoms, 60 k-points, 72-point k-mesh for the field's response in a reduced basis, 192-point k-mesh for the sum of the electric susceptibility, spin-polarised): 99 s on 16 vCPUs (AMD EPYC).", "pydefect, image-charge correction: 1 s on 4 vCPUs (AMD EPYC).", "r²SCAN single point (12 atoms, 36 k-points, spin-polarised): 8 s on 4 vCPUs (AMD EPYC).", "HSE06 ΔSCF core-level binding energy from a ground state and a core-hole run (72 atoms, 6 k-points, spin-polarised): 2.6 min on 16 vCPUs (Intel Xeon).", "r²SCAN ΔSCF core-level binding energy from a ground state and a core-hole run (72 atoms, 6 k-points, spin-polarised): 1.7 min on 16 vCPUs (Intel Xeon).", "Together these used 1.8 vCPU-hours."]}}